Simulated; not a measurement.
{"formula": "YAl2Si2", "space_group": "P-3m1", "property": "relaxed structure and formation energy", "method": {"name": "r²SCAN", "program": "dft", "known_error": "On alloys and other crystals with few anions or none in our tests, it missed measured formation enthalpies by 0.05 eV per atom and volumes by 1.5% on average."}, "notes": ["A learned potential took the relaxation's first steps, and DFT finished it. No distortion of lower symmetry was looked for, except any that an order of spins or orbitals brings, so the crystal may be unstable against one.", "The hull is built from a list of measured and predicted phases of these elements, in the same method. Most of those were relaxed by a learned potential and then loosely by DFT, which in a few left the potential's cell as it was.", "In our tests the cohesive energies of 22 transition metals missed by 0.4 eV per atom on average, and a compound carries its elements' errors in proportion.", "The states at the Fermi level are averaged over about 0.1 eV.", "The formation energy is relative to hcp Y (ferromagnetic in r²SCAN, unlike the real metal; the moments lower it by about 40 meV per atom), fcc Al and diamond Si.", "Our list of phases has no other structure of this formula, so none was compared."], "values": {"formation_energy_eV_per_atom": -0.415, "energy_above_hull_meV_per_atom": 0, "cohesive_energy_eV_per_atom": 4.54, "band_gap_eV": 0.0, "states_at_fermi_level_per_eV_per_atom": 0.31, "unenhanced_sommerfeld_coefficient_mJ_per_K2_per_mol_of_atoms": 0.73, "density_g_per_cm3": 3.3, "volume_Å3_per_atom": 20.02, "magnetic_order": "none", "dimensions_of_bonding": 3, "is_polar": false, "nearest_neighbours_Å": {"Al–Si": 2.5, "Y–Si": 2.97}, "neighbours": {"Y": "6 Si at 2.97 Å and 6 Al at 3.38 Å", "Al": "4 Si (3 at 2.50 and 1 at 2.52 Å), 3 Al at 3.06 Å and 3 Y at 3.38 Å", "Si": "4 Al (3 at 2.50 and 1 at 2.52 Å) and 3 Y at 2.97 Å"}, "shortest_distances_of_other_pairs_Å": {"Si–Si": 3.97}, "lowest_mixture_of_other_formulas": [{"formula": "Y2Al3Si2", "space_group": "C2/m", "share_of_atoms": 0.7, "formation_energy_eV_per_atom": -0.575, "structure_is_from": "the Materials Project"}, {"formula": "Si", "share_of_atoms": 0.2}, {"formula": "Al", "share_of_atoms": 0.1}], "energy_above_that_mixture_meV_per_atom": -12}, "measured": ["Measured at an unlisted temperature: a = 4.195 Å and c = 6.581 Å (Kranenberg et al., Zeitschrift für anorganische und allgemeine Chemie 625, 1787, 1999; COD 1521447). The relaxed volume is 0.2% smaller. In the measured cell, the relaxed fractional coordinates put every atom within 0.02 Å of its measured place.", "Measured: Sommerfeld coefficient 1.18 mJ/(K²·mol of atoms) (CaAl2Si2 type, polycrystal, sample contains up to 5% Al impurity, relaxation calorimetry).", "Measured: band gap 0 eV (CaAl2Si2 type, a metal, no gap).", "Measured: volume 20.06 Å³/atom (diffraction)."], "structure": {"cell": {"a": 4.178, "c": 6.619}, "sites": [["Y", "1a", 0, 0, 0], ["Al", "2d", "1/3", "2/3", 0.3578], ["Si", "2d", "1/3", "2/3", 0.7385]], "relaxed_in": "r²SCAN", "before_relaxation": {"source": "a measured one from the Crystallography Open Database", "space_group": "P-3m1", "cell": {"a": 4.195, "c": 6.581}, "sites": [["Y", "1a", 0, 0, 0], ["Al", "2d", "1/3", "2/3", 0.3556], ["Si", "2d", "1/3", "2/3", 0.7401]]}}, "notes_on_the_results": {"notes": ["The relaxed crystal is itself among the listed phases, one from the Materials Project, and the Materials Project or the COD lists a sample in its space group.", "No lower state came from starting with parallel or opposed spins."]}, "run_times": {"relaxation_and_ground_state": ["r²SCAN single point, 8 runs: from 2 s (5 atoms, 450 k-points, light settings) to 17 s (10 atoms, 225 k-points, spin-polarised, light settings) on 4 vCPUs, summing to 59 s.", "r²SCAN single point, 2 runs (10 atoms, 288 k-points, spin-polarised, light settings): 6 to 7 s each on 16 vCPUs (AMD EPYC).", "r²SCAN relaxation (5 atoms, 450 k-points, 5 steps): 8 s on 4 vCPUs (AMD EPYC).", "r²SCAN single point with band energies (5 atoms, 450 k-points, bands at 258 k-points): 11 s on 4 vCPUs (Intel Xeon).", "Together these used 8.7 vCPU-minutes."]}}